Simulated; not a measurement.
{"series": "Binding of C₂H₈N₂, to give Ni(II) with n × ethylenediamine, at a net charge of +2", "what_changes": "the number of ligands, n", "about": "These values are gathered from the members' own records, and the series may have further members that aren't given here. A pair of members is compared in the methods that have both. The methods disagree on it if two put it in opposite orders, each by more than any stated margin, and it's otherwise too close to tell if one is within that margin. Signs are counted likewise. A percentage is null where the mean size is within the margin. Agreement between methods doesn't show that they're right.", "quantities": [{"quantity": "log₁₀ K of binding, with 12 outer waters", "methods_and_checks": ["Single points in def2-TZVPD and SMD water, with any CCSD(T) in a local approximation (DLPNO) and near its basis limit, on B3LYP-D4's structures and vibrations of the lowest forms that a learned potential proposed, at 25 °C. Any CCSD(T) has ωB97M-V's outer waters. All methods share their arrangements, which scatter by about 6 kJ/mol a solute, so small differences between members may be chance. Against 553 binding constants that were measured, or follow from measured constants, ωB97M-V's values with 12 outer waters were 2.5 powers of ten off on average (50% of their mean size), with a mean error of +1.8. The other methods' average misses were: PBE0-D3(BJ) 3.3, r²SCAN-D4 2.9, CCSD(T) 2.5 (on 131). Between like-charged cases that differ only in the ion or the ligand, the 2741 changes were off by 67% of their measured mean size, and 92% of the 1754 of a power of ten or more had the right sign. Within one oxidation state, the 2708 changes were off by 67% of their measured mean size, and 92% of the 1736 of a power of ten or more had the right sign. The check of ωB97M-V, whose marks were 2 powers of ten, 50% and 85%, was missed."], "members": [{"member": "n = 1", "note": "[Ni(H₂O)₆]²⁺ + C₂H₈N₂ ⇌ [Ni(C₂H₈N₂)(H₂O)₄]²⁺ + 2 H₂O. Its record lists a doubt.", "ωB97M-V": 12.0, "PBE0-D3(BJ)": 13.2, "r²SCAN-D4": 11.8}, {"member": "n = 2", "note": "[Ni(C₂H₈N₂)(H₂O)₄]²⁺ + C₂H₈N₂ ⇌ [Ni(C₂H₈N₂)₂(H₂O)₂]²⁺ + 2 H₂O. Its record lists a doubt.", "ωB97M-V": 9.7, "PBE0-D3(BJ)": 10.3, "r²SCAN-D4": 9.6}, {"member": "n = 3", "note": "[Ni(C₂H₈N₂)₂(H₂O)₂]²⁺ + C₂H₈N₂ ⇌ [Ni(C₂H₈N₂)₃]²⁺ + 2 H₂O. Its record lists a doubt.", "ωB97M-V": 4.6, "PBE0-D3(BJ)": 4.4, "r²SCAN-D4": 2.3}], "agreement": {"margin": 0.5, "all methods": {"on_each_member's_sign": {"agree": 3, "disagree": 0}, "on_each_pair's_order": {"agree": 3, "disagree": 0}}, "PBE0-D3(BJ) against ωB97M-V": {"on_each_member's_sign": {"agree": 3, "disagree": 0}, "on_each_pair's_order": {"agree": 3, "disagree": 0}, "mean_difference": 0.533, "mean_absolute_difference_as_percent_of_the_mean_size": 7.6, "mean_absolute_difference_in_changes_between_members_as_percent_of_their_mean_size": 18.9}, "r²SCAN-D4 against ωB97M-V": {"on_each_member's_sign": {"agree": 3, "disagree": 0}, "on_each_pair's_order": {"agree": 3, "disagree": 0}, "mean_difference": -0.867, "mean_absolute_difference_as_percent_of_the_mean_size": 9.9, "mean_absolute_difference_in_changes_between_members_as_percent_of_their_mean_size": 29.7}}}, {"quantity": "log₁₀ K of binding, with no outer waters", "methods_and_checks": ["Single points in def2-TZVPD and SMD water, with any CCSD(T) in a local approximation (DLPNO) and near its basis limit, on B3LYP-D4's structures and vibrations of the lowest forms that a learned potential proposed, at 25 °C. Each species' form was chosen by ωB97M-V, allowing for outer waters, and so needn't be its lowest without them, or in another method. Against 553 binding constants that were measured, or follow from measured constants, ωB97M-V's values with no outer waters were 9.3 powers of ten off on average (185% of their mean size), with a mean error of +9.3. The other methods' average misses were: PBE0-D3(BJ) 10.0, r²SCAN-D4 10.1, LC-ωPBE-D3(BJ) 10.4, CCSD(T) 9.1 (on 188). Between like-charged cases that differ only in the ion or the ligand, the 2741 changes were off by 121% of their measured mean size, and 93% of the 1754 of a power of ten or more had the right sign. Within one oxidation state, the 2708 changes were off by 120% of their measured mean size, and 93% of the 1736 of a power of ten or more had the right sign. The check of ωB97M-V, whose marks were 2 powers of ten, 50% and 85%, was missed."], "members": [{"member": "n = 1", "note": "[Ni(H₂O)₆]²⁺ + C₂H₈N₂ ⇌ [Ni(C₂H₈N₂)(H₂O)₄]²⁺ + 2 H₂O. Its record lists a doubt.", "ωB97M-V": 13.7, "PBE0-D3(BJ)": 15.0, "r²SCAN-D4": 14.2, "LC-ωPBE-D3(BJ)": 16.8}, {"member": "n = 2", "note": "[Ni(C₂H₈N₂)(H₂O)₄]²⁺ + C₂H₈N₂ ⇌ [Ni(C₂H₈N₂)₂(H₂O)₂]²⁺ + 2 H₂O. Its record lists a doubt.", "ωB97M-V": 11.8, "PBE0-D3(BJ)": 12.6, "r²SCAN-D4": 12.2, "LC-ωPBE-D3(BJ)": 14.2}, {"member": "n = 3", "note": "[Ni(C₂H₈N₂)₂(H₂O)₂]²⁺ + C₂H₈N₂ ⇌ [Ni(C₂H₈N₂)₃]²⁺ + 2 H₂O. Its record lists a doubt.", "ωB97M-V": 9.4, "PBE0-D3(BJ)": 10.4, "r²SCAN-D4": 9.3, "LC-ωPBE-D3(BJ)": 11.8}], "agreement": {"margin": 0.5, "all methods": {"on_each_member's_sign": {"agree": 3, "disagree": 0}, "on_each_pair's_order": {"agree": 3, "disagree": 0}}, "PBE0-D3(BJ) against ωB97M-V": {"on_each_member's_sign": {"agree": 3, "disagree": 0}, "on_each_pair's_order": {"agree": 3, "disagree": 0}, "mean_difference": 1.03, "mean_absolute_difference_as_percent_of_the_mean_size": 8.9, "mean_absolute_difference_in_changes_between_members_as_percent_of_their_mean_size": 11.6}, "r²SCAN-D4 against ωB97M-V": {"on_each_member's_sign": {"agree": 3, "disagree": 0}, "on_each_pair's_order": {"agree": 3, "disagree": 0}, "mean_difference": 0.267, "mean_absolute_difference_as_percent_of_the_mean_size": 2.9, "mean_absolute_difference_in_changes_between_members_as_percent_of_their_mean_size": 14.0}, "LC-ωPBE-D3(BJ) against ωB97M-V": {"on_each_member's_sign": {"agree": 3, "disagree": 0}, "on_each_pair's_order": {"agree": 3, "disagree": 0}, "mean_difference": 2.63, "mean_absolute_difference_as_percent_of_the_mean_size": 22.6, "mean_absolute_difference_in_changes_between_members_as_percent_of_their_mean_size": 16.3}}}, {"quantity": "the product's shortest bond from the centre to that ligand, in Å", "methods_and_checks": ["B3LYP-D4 in C-PCM water, with no outer waters. Each species' form was chosen by ωB97M-V, allowing for outer waters, and so needn't be its lowest without them, or in another method."], "members": [{"member": "n = 1", "note": "In [Ni(C₂H₈N₂)(H₂O)₄]²⁺.", "B3LYP-D4": 2.083}, {"member": "n = 2", "note": "In [Ni(C₂H₈N₂)₂(H₂O)₂]²⁺.", "B3LYP-D4": 2.107}, {"member": "n = 3", "note": "In [Ni(C₂H₈N₂)₃]²⁺.", "B3LYP-D4": 2.147}]}]}